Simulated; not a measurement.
{"formula": "LiZn(CO3)(OH)", "space_group": "Pmn2_1", "property": "band gap", "method": {"name": "HSE06, without phonons or spin–orbit coupling, but for the values that name the coupling", "program": "dft"}, "structure": {"cell": {"a": 3.305, "b": 5.292, "c": 9.531}, "sites": [["Li", "2a", 0, 0.1668, 0], ["Zn", "2a", 0, 0.4295, 0.338], ["H", "2a", 0, 0.6283, 0.029], ["C", "2a", 0, 0.9413, 0.2715], ["O", "2a", 0, 0.1485, 0.1996], ["O", "2a", 0, 0.5258, 0.9436], ["O", "2a", 0, 0.728, 0.2079], ["O", "2a", 0, 0.9549, 0.4061]], "relaxed_in": "r²SCAN", "starting_structure": "a calculated one from the Open Quantum Materials Database"}, "values": {"band_gap_eV": 5.93, "gap_type": "direct", "valence_top_at": "Γ", "conduction_bottom_at": "Γ", "least_direct_gap_eV": 5.93, "band_gap_with_spin_orbit_eV": 5.93}, "ground_state": {"method": "r²SCAN", "program": "dft", "energy_above_hull_meV_per_atom": 0, "band_gap_eV": 4.51, "magnetic_order": "none"}, "notes_on_the_results": {"notes": ["Spin–orbit coupling doesn't change the gap in r²SCAN on this structure, and so is taken not to change HSE06's."], "on_the_method": {"known_error": "In our tests on crystals other than halides to which it gave 4 to 6 eV, HSE06 missed 14 measured band gaps by 0.4 eV on average, nearly always too narrow, and 28 edges of absorption by as much, either way."}}, "run_times": {"this_property": ["HSE06 single point with band energies (16 atoms, 30 k-points, bands at 6 k-points): 14 s on 16 vCPUs (AMD EPYC).", "r²SCAN+SOC single point with band energies (16 atoms, 60 k-points, with a search for the band edges over many further k-points): 41 s on 16 vCPUs (Intel Xeon).", "Together these used 15 vCPU-minutes.", "Of these, the runs added for a study of the band edges with spin–orbit coupling (methods run: r²SCAN+SOC) used 11 vCPU-minutes.", "A calculation may also rest on runs that weren't added for it."]}}